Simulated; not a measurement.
{"formula": "IrIn2", "space_group": "Fddd", "property": "surface energy and work function", "of": {"face": "(0 0 1)", "termination": "half a plane of In, with In at 1.55 Å beneath it as cut"}, "method": {"name": "r²SCAN on a slab", "program": "dft", "known_error": "In our r²SCAN tests, work functions were 0.2 eV too low on average and up to 0.7 (37 faces of 16 crystals), and five elements' mean surface energies within 21% of measurement; compounds' are untested."}, "notes": ["The surface stress is rough: in our test on one face of a metal, it went from 0.8 to 1.9 N/m with the mesh and the thickness.", "The cut leaves half of one plane on each side, and a face that ends in a whole plane can have very different values.", "The cut breaks 30.1 In–In (3.06 to 3.45 Å) and 15.1 Ir–In (2.70 to 2.82 Å) bonds per nm², for the two new faces together.", "The slab is bare and stoichiometric. A learned potential (PET-OMat) chose its cut and starting positions, from which r²SCAN relaxed it. A reconstruction may have been missed, and no other thickness was tried.", "The values leave out spin–orbit coupling.", "The remaining notes are on the crystal's structure and ground state.", "A real form can lie above another if it is made at high pressure or temperature. DFT can also misrank two forms, as r²SCAN puts rutile above anatase, and hcp Co above bcc."], "values": {"surface_energy_J_per_m2": 0.94, "work_function_eV": 4.1, "tensile_surface_stress_averaged_over_directions_N_per_m": 0.6, "outer_atoms_move_out_from_slab_middle_A": {"In": -0.12}}, "structure": {"origin_choice": 2, "cell": {"a": 5.356, "b": 9.92, "c": 18.046}, "sites": [["Ir", "16g", 0.125, 0.125, 0.256], ["In", "16f", 0.125, 0.2793, 0.125], ["In", "16g", 0.125, 0.125, 0.5388]], "relaxed_in": "r²SCAN", "starting_structure": "a calculated one from the Materials Project", "slab": {"atoms": 48, "thickness_A": 18.0, "surface_cell": {"a": 5.36, "b": 9.92, "gamma": 90.0}}}, "ground_state": {"method": "r²SCAN", "program": "dft", "energy_above_hull_meV_per_atom": 29, "magnetic_order": "none"}, "notes_on_the_results": {"notes": ["Another cut of this face gives 0.94 J/m², as the mean of its two sides.", "The remaining notes are on the crystal's structure and ground state.", "The crystal lies 29 meV per atom above another structure of this formula, one from Alexandria in space group Fm-3m."]}, "run_times": {"this_property": ["The learned potential PET-OMat, first guess at the structure, which DFT may not use (12 atoms): 8 s on 4 vCPUs (AMD EPYC).", "The learned potential PET-OMat, screening and relaxations of candidate slabs, 3 runs (at most 112 atoms): from 36 s (1 face) to 3.2 min (14 faces) on 16 vCPUs (Intel Xeon), summing to 4.5 min.", "r²SCAN relaxation in a fixed cell, 5 runs (cell with vacuum): from 2.8 min (24 atoms, 49 k-points, 5 steps) to 10 min (48 atoms, 28 k-points, 4 steps) on 16 vCPUs (AMD EPYC), summing to 33 min.", "r²SCAN single point, 9 runs: from 42 s (12 atoms, 924 k-points) to 4.6 min (36 atoms, 66 k-points, cell with vacuum) on 16 vCPUs (AMD EPYC), summing to 17 min.", "Together these used 14 vCPU-hours.", "These runs were for 5 cuts of its faces together."]}}